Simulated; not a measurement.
{"series": "ZrSSe (Se–Zr–S from the bottom) on one layer, parallel, on a common lattice", "what_changes": "the lower layer", "about": "These values are gathered from the members' own records, and the series may have further members that aren't given here. A pair of members is compared in the methods that have both. The methods disagree on it if two put it in opposite orders, each by more than any stated margin, and it's otherwise too close to tell if one is within that margin. Signs are counted likewise. A percentage is null where the mean size is within the margin. Agreement between methods doesn't show that they're right.", "quantities": [{"quantity": "the size of the change in the potential's step between the two hollow stackings, in mV", "methods_and_checks": ["Plane-wave PAW DFT in VASP, for free-standing layers with static nuclei, each in its method's own structure. Any values in HSE06 or the RPA are instead single points on the r²SCAN+rVV10 structures. Each layer's type of structure is assumed, and it may never have been made in that form. r²SCAN+rVV10's steps are 10% off measured ones in bilayers and 20% in thicker stacks, for BN and dichalcogenides. It puts MoS₂'s above those of WS₂, MoSe₂ and WSe₂, where the one study of all four puts it lowest. Barriers, binding energies and gaps weren't checked against measurements, and the one wall's width that was is 51% too large. "], "members": [{"member": "GaSe", "r²SCAN+rVV10": 95.1, "LDA": 160.7, "HSE06-D3(BJ)": 82.4}, {"member": "HfSe₂", "note": "In rev-vdW-DF2 with spin–orbit coupling and LDA a gap is under 0.15 eV, or closed. So small a gap is rough, since the k-mesh and the smearing can move it by a few hundredths of an eV or more. Its own record lists a doubt.", "r²SCAN+rVV10": 19.8, "LDA": 32.7, "HSE06-D3(BJ)": 17.5}, {"member": "PtSe₂", "note": "In LDA a gap is under 0.15 eV, or closed. So small a gap is rough, since the k-mesh and the smearing can move it by a few hundredths of an eV or more. Its own record lists a doubt.", "r²SCAN+rVV10": 5.1, "LDA": 18.3, "HSE06-D3(BJ)": 8.6}, {"member": "SnSe₂", "r²SCAN+rVV10": 55.5, "LDA": 72.5, "HSE06-D3(BJ)": 49.7}, {"member": "SnS₂", "r²SCAN+rVV10": 48.6, "LDA": 56.3, "HSE06-D3(BJ)": 42.8}, {"member": "ZrSe₂", "note": "In rev-vdW-DF2 with spin–orbit coupling and LDA a gap is under 0.15 eV, or closed. So small a gap is rough, since the k-mesh and the smearing can move it by a few hundredths of an eV or more. Its own record lists a doubt.", "LDA": 1.5, "HSE06-D3(BJ)": 0.1}, {"member": "ZrS₂", "r²SCAN+rVV10": 37.3, "LDA": 59.4, "HSE06-D3(BJ)": 37.9}]}, {"quantity": "the barrier to sliding out of the lower hollow, in meV per cell"}, {"quantity": "the binding energy, in meV/Å²"}, {"quantity": "the spacing in the lower hollow, in Å", "methods_and_checks": ["Plane-wave PAW DFT in VASP, for free-standing layers with static nuclei, each in its method's own structure. Any values in HSE06 or the RPA are instead single points on the r²SCAN+rVV10 structures. Each layer's type of structure is assumed, and it may never have been made in that form. r²SCAN+rVV10's steps are 10% off measured ones in bilayers and 20% in thicker stacks, for BN and dichalcogenides. It puts MoS₂'s above those of WS₂, MoSe₂ and WSe₂, where the one study of all four puts it lowest. Barriers, binding energies and gaps weren't checked against measurements, and the one wall's width that was is 51% too large. "], "members": [{"member": "GaSe", "r²SCAN+rVV10": 3.196, "LDA": 2.954}, {"member": "HfSe₂", "note": "In rev-vdW-DF2 with spin–orbit coupling and LDA a gap is under 0.15 eV, or closed. So small a gap is rough, since the k-mesh and the smearing can move it by a few hundredths of an eV or more. Its own record lists a doubt.", "r²SCAN+rVV10": 3.102, "LDA": 2.823}, {"member": "PtSe₂", "note": "In LDA a gap is under 0.15 eV, or closed. So small a gap is rough, since the k-mesh and the smearing can move it by a few hundredths of an eV or more. Its own record lists a doubt.", "r²SCAN+rVV10": 3.007, "LDA": 2.664}, {"member": "SnSe₂", "r²SCAN+rVV10": 3.107, "LDA": 2.804}, {"member": "SnS₂", "r²SCAN+rVV10": 3.044, "LDA": 2.736}, {"member": "ZrSSe (S–Zr–Se from the bottom)", "r²SCAN+rVV10": 3.082, "LDA": 2.791}, {"member": "ZrSe₂", "note": "In rev-vdW-DF2 with spin–orbit coupling and LDA a gap is under 0.15 eV, or closed. So small a gap is rough, since the k-mesh and the smearing can move it by a few hundredths of an eV or more. Its own record lists a doubt.", "r²SCAN+rVV10": 3.078, "LDA": 2.792}, {"member": "ZrS₂", "r²SCAN+rVV10": 3.045, "LDA": 2.781}], "agreement": {"margin": 0.005, "all methods": {"on_each_member's_sign": {"agree": 8, "disagree": 0}, "on_each_pair's_order": {"agree": 25, "disagree": 0, "too_close_to_tell": 3}}, "LDA against r²SCAN+rVV10": {"on_each_member's_sign": {"agree": 8, "disagree": 0}, "on_each_pair's_order": {"agree": 25, "disagree": 0, "too_close_to_tell": 3}, "mean_absolute_difference_as_percent_of_the_mean_size": 9.4, "mean_absolute_difference_in_changes_between_members_as_percent_of_their_mean_size": 55.4}}}, {"quantity": "the gap in the hollow that is lower in r²SCAN+rVV10, in eV", "methods_and_checks": ["Plane-wave PAW DFT in VASP, for free-standing layers with static nuclei, each in its method's own structure. Any values in HSE06 or the RPA are instead single points on the r²SCAN+rVV10 structures. Each layer's type of structure is assumed, and it may never have been made in that form. r²SCAN+rVV10's steps are 10% off measured ones in bilayers and 20% in thicker stacks, for BN and dichalcogenides. It puts MoS₂'s above those of WS₂, MoSe₂ and WSe₂, where the one study of all four puts it lowest. Barriers, binding energies and gaps weren't checked against measurements, and the one wall's width that was is 51% too large. "], "members": [{"member": "GaSe", "r²SCAN+rVV10": 0.811, "LDA": 0.484, "HSE06": 1.22}, {"member": "HfSe₂", "note": "In rev-vdW-DF2 with spin–orbit coupling and LDA a gap is under 0.15 eV, or closed. So small a gap is rough, since the k-mesh and the smearing can move it by a few hundredths of an eV or more. Its own record lists a doubt.", "r²SCAN+rVV10": 0.719, "LDA": 0.141, "HSE06": 1.087}, {"member": "PtSe₂", "note": "In LDA a gap is under 0.15 eV, or closed. So small a gap is rough, since the k-mesh and the smearing can move it by a few hundredths of an eV or more. Its own record lists a doubt.", "r²SCAN+rVV10": 0.623, "LDA": 0.105, "HSE06": 0.985}, {"member": "SnSe₂", "r²SCAN+rVV10": 0.97, "LDA": 0.445, "HSE06": 1.337}, {"member": "SnS₂", "r²SCAN+rVV10": 0.853, "LDA": 0.345, "HSE06": 1.254}, {"member": "ZrSSe (S–Zr–Se from the bottom)", "r²SCAN+rVV10": 1.006, "LDA": 0.404, "HSE06": 1.407}, {"member": "ZrSe₂", "note": "In rev-vdW-DF2 with spin–orbit coupling and LDA a gap is under 0.15 eV, or closed. So small a gap is rough, since the k-mesh and the smearing can move it by a few hundredths of an eV or more. Its own record lists a doubt.", "r²SCAN+rVV10": 0.706, "LDA": 0.123, "HSE06": 1.064}, {"member": "ZrS₂", "r²SCAN+rVV10": 0.928, "LDA": 0.344, "HSE06": 1.33}]}]}